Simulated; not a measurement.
{"material": "Fm-3m Co₂MnSi(110) on Fm-3m Pd(110)", "family": "joints between two conductors", "design": {"substrate": "Pd", "film": "Co2MnSi", "fit": 1}, "method": "One abrupt interface between two stoichiometric slabs in vacuum, at 0 K, with the film strained to the substrate. Indices are on the axes of each space group's standard setting. Each crystal was relaxed beforehand in r²SCAN+rVV10 in VASP. The learned potential PET-MAD ranked its faces and endings, and with D3 chose the arrangement, and but for magnetic metals and some other magnets set the film's thinning and inner displacements and each slab's far face, which DFT holds as they are. r²SCAN+rVV10 in our DFT code (PAW, 480 eV, dipole correction) relaxed up to 6 Å on each side of the interface, and the same atoms of each slab alone, for up to three pairs of endings. The values are those of the pair with the highest work of separation less the cost of its two cuts, which is the potential's less what the bare slabs gain in DFT.", "check_against_measurements": {"summary": "The works were compared with published values for 30 pairs. The 6 pairs of solid elements, whose values rest on estimated surface energies, were 0.27 J/m² off (root mean square), but the 24 of a metal on a carbide, nitride or boride, mostly measured as liquid drops and then raised by 28% (the median by which the solid metals' calculated surface energies exceed their liquids' measured surface tensions), were 1.3 J/m² too high on average, and their differences hardly beat predicting none (1.15 against 1.26 J/m²). The work functions of 41 faces, nearly all of elements, were 0.31 eV off, and 0.11 eV too low on average. Works between other compounds, and the distance, are unchecked. About a fifth of the library was added after this comparison: most of its magnets, ordered alloys and semimetals, every crystal of over 24 atoms, and those with Pr, Nd or a noble gas.", "properties": {"work of separation": {"bar": "missed, with an error in a change of 1.18 J/m², against a bar of 0.45 and 1.44 for predicting no change", "least_change_taken_as_resolved": "1.45 J/m²"}, "contact potential": {"bar": "missed, with an error in a change of 0.41 eV, against a bar of 0.30 and 0.82 for predicting no change", "least_change_taken_as_resolved": "0.45 eV"}}}, "warnings": ["Nothing tests how far the two crystals would react in time, or whether this interface could be grown. Other faces, endings or oxygen contents can give very different values."], "substrate": {"formula": "Pd", "space_group": "Fm-3m", "lattice_lengths_A": [3.897, 3.897, 3.897], "face": "(110)", "cells_in_the_ending": 1, "outer_planes_before_relaxing": "Pd, Pd at 1.4 Å, Pd at 2.8 Å", "bare_work_function_eV": 4.86}, "film": {"formula": "Co2MnSi", "space_group": "Fm-3m", "lattice_lengths_A": [5.573, 5.573, 5.573], "face": "(110)", "cells_in_the_ending": 1, "outer_planes_before_relaxing": "Co₂MnSi, Co₂MnSi at 2.0 Å", "on_the_relaxed_bare_face": "each element's outermost atom lies at a depth of 0.0 Å for Mn, 0.1 Å for Co and 0.2 Å for Si", "note": "The lattice lengths are the unstrained crystal's, and the bare levels the strained film's.", "bare_work_function_eV": 4.78}, "fit": "1 cell of Co₂MnSi(110) on 2 of Pd(110), with [1-10] along [001], in 21.5 Å² and 42 atoms; the film is strained by −1.1% and −1.1% in the plane and +1.2% along its normal", "values": {"work_of_separation_J_per_m2": 4.29, "shortest_distance_across_A": 2.44, "contact_potential_eV": -0.09}, "standard_errors": {}, "definitions": {"work_of_separation_J_per_m2": "The energy to part the interface into two relaxed slabs, with the film still strained.", "shortest_distance_across_A": "The shortest distance between an atom of the substrate and one of the film.", "contact_potential_eV": "The film's work function less the substrate's, on the bare faces that join."}, "search": ["the learned potential PET-MAD, with D3's dispersion, relaxed 32 placings, and has a work of separation of 4.13 J/m² for this one", "Co₂MnSi ends, before relaxing and in one cell of its face, in Co₂MnSi, Co₂MnSi at 2.0 Å", "the potential has no spin, and was given Ni in place of Co", "in the search, ferromagnetic Co₂MnSi kept its bulk's structure throughout"], "other_endings": [], "bonding": "shortest distance across 2.44 Å (Si–Pd, the film's atom first); contacts within 1.17 times their covalent radii and 0.7 Å of both atoms' shortest: Si–Pd 9.3 per nm² at 2.44 Å, Mn–Pd 9.3 per nm² at 2.47 Å, Co–Pd 18.6 per nm² at 2.73 Å", "structure": {"cell_A": [[0.0, 3.897, 0.0], [-5.512, 0.0, 0.0], [0.0, 0.0, 35.84]], "symbols": "Pd Pd Pd Pd Pd Pd Pd Pd Pd Pd Pd Pd Pd Pd Pd Pd Pd Pd Co Co Mn Si Co Co Mn Si Co Co Mn Si Co Co Mn Si Co Co Mn Si Co Co Mn Si", "substrate_atoms": 18, "positions_from_the_learned_potential_A": [[-2.75, 3.9, 6.52], [-1.37, 1.95, 7.79], [-2.75, 0.0, 9.2], [-1.38, 1.95, 10.57], [-2.76, 0.0, 11.92], [-1.37, 1.95, 13.3], [-2.75, 3.9, 14.66], [-1.37, 1.95, 16.05], [-2.75, 3.89, 17.39], [-5.5, 3.9, 6.52], [-4.13, 1.95, 7.79], [-5.51, 0.0, 9.2], [-4.13, 1.95, 10.57], [0.0, 0.0, 11.92], [-4.13, 1.95, 13.3], [-5.5, 3.9, 14.66], [-4.13, 1.95, 16.08], [-0.01, 3.89, 17.4], [-5.51, 3.89, 29.32], [-2.75, 3.89, 29.32], [-1.38, 1.94, 29.32], [-4.13, 1.94, 29.32], [-2.75, 1.94, 27.33], [-5.51, 1.94, 27.33], [-4.13, 3.89, 27.33], [-1.38, 3.89, 27.33], [-5.51, 3.89, 25.33], [-2.75, 3.89, 25.33], [-1.38, 1.94, 25.33], [-4.13, 1.94, 25.33], [-2.75, 1.94, 23.34], [-5.51, 1.94, 23.34], [-4.13, 3.89, 23.34], [-1.38, 3.89, 23.34], [-5.51, 3.89, 21.34], [-2.75, 3.89, 21.34], [-1.38, 1.94, 21.34], [-4.13, 1.94, 21.34], [-2.75, 1.94, 19.35], [-5.51, 1.94, 19.35], [-4.13, 3.89, 19.35], [-1.38, 3.89, 19.35]], "relaxed_positions_A": [[-2.75, 3.9, 6.52], [-1.37, 1.95, 7.79], [-2.75, 0.0, 9.2], [-1.38, 1.95, 10.57], [-2.76, 0.0, 11.92], [-1.38, 1.95, 13.31], [-2.76, 3.9, 14.69], [-1.38, 1.95, 16.06], [-2.72, 3.9, 17.42], [-5.5, 3.9, 6.52], [-4.13, 1.95, 7.79], [-5.51, 0.0, 9.2], [-4.13, 1.95, 10.57], [0.0, 0.0, 11.92], [-4.13, 1.95, 13.33], [-5.5, 3.9, 14.69], [-4.13, 1.95, 16.12], [-0.03, 3.9, 17.42], [-5.51, 3.9, 29.31], [-2.75, 3.9, 29.31], [-1.38, 1.95, 29.31], [-4.13, 1.95, 29.31], [-2.75, 1.95, 27.31], [-5.51, 1.95, 27.31], [-4.13, 3.9, 27.31], [-1.38, 3.9, 27.31], [-5.51, 3.9, 25.32], [-2.75, 3.9, 25.32], [-1.38, 1.95, 25.32], [-4.13, 1.95, 25.32], [-2.75, 1.95, 23.32], [-5.51, 1.95, 23.32], [-4.13, 3.9, 23.35], [-1.38, 3.9, 23.35], [-5.51, 3.9, 21.39], [-2.75, 3.9, 21.39], [-1.38, 1.95, 21.32], [-4.13, 1.95, 21.31], [-2.73, 1.95, 19.34], [-5.54, 1.95, 19.34], [-4.13, 3.9, 19.46], [-1.38, 3.9, 19.46]], "largest_force_eV_per_A": 0.021}, "run_times": ["structure search with the learned potential PET-MAD and D3 (42 atoms): 82 s on 16 vCPUs (Intel Xeon).", "r²SCAN+rVV10 relaxation of a slab in our DFT code, 3 runs (18 to 42 atoms): 39 to 754 s each on 16 vCPUs (Intel Xeon).", "r²SCAN+rVV10 single point of a slab in our DFT code, 3 runs (18 to 42 atoms): 40 to 212 s each on 16 vCPUs (Intel Xeon)."]}